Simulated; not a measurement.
{"formula": "Ti3TeCl7", "space_group": "P3m1", "property": "one free layer's structure and bands, and the energy to peel it off the crystal", "method": {"name": "r²SCAN+U+rVV10 (U = 1.4 eV on Ti), with HSE06 for the gap that is marked so", "program": "dft", "known_error": "Layers with moments or a Hubbard U are all but untested against measurement, and in our tests of r²SCAN+rVV10 on others its exfoliation energies lay within the wide scatter of measurements for three crystals and 35% under the one measurement for a fourth, the gaps of 11 monolayers were on average a fifth narrower than tunnelling spectra give on a substrate (which itself narrows them), and the ionisation energies of three dichalcogenides were within 0.15 eV of the usual values on a substrate, so that with the narrow gaps their affinities came out 0.4 to 0.6 eV too large, while wide-gap BN's ionisation energy was 1.5 eV too small. Those tests were all without HSE06."}, "notes": ["The layer is polar, so its ionisation energies and affinities are for its lower face and then its upper one, by the heights in its structure.", "The layer's gap and levels depend on the Hubbard U, and on the program: in our tests on three such layers, two programs' gaps differed by 0.03 to 0.5 eV.", "The layer's other figures leave out spin–orbit coupling.", "The free layer keeps the order of spins that it has within the crystal, and no other was tried.", "The shortest contact between the crystal's layers is Te–Cl.", "The layer was relaxed with about 14 Å of vacuum between its images, keeping its symmetry, and wasn't tested for distortions or unstable vibrations. Its cell is converged to about 0.3% by its stress, with any steps made between relaxations in fixed cells.", "The space group and the ground state are the bulk crystal's, as are the sizes of the errors in the later notes, though their warnings about the method hold for the layer too.", "The remaining notes are on the crystal's structure and ground state.", "In our tests on five chlorides and bromides, the gap in r²SCAN with a U was up to 1.5 eV too narrow.", "r²SCAN+U+rVV10 can choose the wrong magnetic order, or give one to a crystal that really has none.", "A U can give moments to a compound with one d electron that really has none, as it does the metal SrVO₃, and VO₂, whose ions really pair."], "caution": "Some of these results are doubtful; see the notes after them.", "values": {"exfoliation_energy_meV_per_Å2": 10.0, "exfoliation_energy_meV_per_atom": 41, "exfoliation_energy_from_a_better_stacking_meV_per_Å2": 10.6, "layer_band_gap_eV": 1.27, "layer_gap_is_direct": null, "layer_least_direct_gap_within_one_spin_eV": 1.36, "layer_least_direct_gap_at": "K", "layer_band_gap_hse06_eV": 2.34, "layer_band_gap_with_spin_orbit_eV": 1.22, "layer_ionisation_energy_eV": [6.1, 6.17], "layer_electron_affinity_eV": [4.83, 4.9], "layer_step_in_vacuum_level_eV": 0.08, "layer_magnetic_order": "ferromagnetic", "layer_net_moment_μB_per_formula_unit": 3.0, "layer_thickness_between_outermost_nuclei_Å": 3.32, "layer_strain_when_freed_percent": 0.2, "layer_spacing_in_the_crystal_Å": 6.25, "shortest_contact_between_layers_Å": 3.68}, "structure": {"free_layer": {"layer_group_in_its_standard_setting": "p3m1", "cell": {"a": 7.24, "b": 7.24, "gamma": 120.0}, "columns": ["element", "x", "y", "height_Å", "moment_within_its_sphere_μB"], "atoms": [["Ti", 0.1713, 0.3427, -0.192, 0.85], ["Ti", 0.1713, 0.8287, -0.192, 0.85], ["Ti", 0.6573, 0.8287, -0.192, 0.85], ["Te", 0.3333, 0.6667, 1.662, -0.07], ["Cl", 0.0, 0.0, -1.662, 0.0], ["Cl", 0.0146, 0.5073, -1.563, -0.01], ["Cl", 0.4927, 0.5073, -1.563, -0.01], ["Cl", 0.4927, 0.9854, -1.563, -0.01], ["Cl", 0.3193, 0.1597, 1.068, -0.01], ["Cl", 0.8403, 0.1597, 1.068, -0.01], ["Cl", 0.8403, 0.6807, 1.068, -0.01]], "relaxed_in": "r²SCAN+U+rVV10 (U = 1.4 eV on Ti)"}, "bulk_crystal": {"cell": {"a": 7.227, "c": 6.249}, "sites": [["Ti", "3d", 0.1627, 0.8373, 0], ["Te", "1a", 0, 0, 0.2925], ["Cl", "1b", "1/3", "2/3", 0.7626], ["Cl", "3d", 0.4923, 0.5077, 0.2063], ["Cl", "3d", 0.8382, 0.1618, 0.7839]], "relaxed_in": "r²SCAN+U+rVV10 (U = 1.4 eV on Ti)", "starting_structure": "a calculated one, made by putting other elements into a structure from the Materials Project or the Crystallography Open Database and relaxing it with the learned potential PET-OMat"}}, "ground_state": {"method": "r²SCAN+U+rVV10", "program": "dft", "energy_above_hull_meV_per_atom": 30, "magnetic_order": "ferromagnetic"}, "notes_on_the_results": {"notes": ["Those differ slightly, which adds to the error of any difference between the runs, and can by itself fail a check.", "By an estimate from runs of rigid layers, the crystal would gain 0.6 meV/Å² by sliding its layers to another stacking.", "The layer's gap comes out indirect, with its valence top at K and its conduction bottom at Γ, but by under 0.1 eV, too little for the method to settle.", "In HSE06, by the DFT code, at the same positions and without spin–orbit coupling or a dipole correction, the layer's gap is 2.34 eV. HSE06 was started in more than one way, since it can stay in whichever state of an open shell it begins with. The run that is given began from a filling of the orbitals that a search in PBEsol+U had found, with a U on the d or f orbitals in its semilocal first stage alone. It ends 2.2 meV per atom below the state that HSE06 reaches from r²SCAN+U+rVV10's moments alone, on the same structure. Its run allowed the orbitals less symmetry than the structure, which wasn't relaxed in that state. If they have broken that symmetry, a distortion would probably widen the gap, and an edge may lie at only some of the k-points that the structure makes equivalent. HSE06's band edges weren't sought beyond its k-mesh and the semilocal bands' valleys, so the gap may be narrower. The crystal's gap in HSE06 is 2.27 eV. In the crystal, another state of the electrons lies only 1.7 meV per atom above this one in HSE06, and has a gap of about 2.0 eV, so the result hangs on a very small difference in energy.", "In the DFT code's r²SCAN+U+rVV10, with no dipole correction, the layer's gap is 1.22 eV with spin–orbit coupling and 1.27 eV without. The run with the coupling was started with the spins along the layer's normal.", "Its electrons with a Hubbard U keep the orbitals that they fill in the crystal.", "The remaining notes are on the crystal's structure and ground state.", "The crystal's relaxation moved far from the starting structure.", "One compound that might be among its lowest competing phases, Ti₅Te₆ (structure by analogy, space group P-3m1, with 33 atoms in its primitive cell), went uncalculated, so the energy above the hull may be too low."]}, "run_times": {"this_property": ["r²SCAN+U+rVV10 single point, 5 runs (11 atoms, spin-polarised): from 30 s (80 k-points) to 73 s (16 k-points, cell with vacuum) on 4 vCPUs (Intel Xeon), summing to 4.0 min.", "r²SCAN+U+rVV10 single point, 2 runs (11 atoms, 80 k-points, spin-polarised): 19 to 40 s each on 16 vCPUs.", "r²SCAN+U+rVV10 relaxation in a fixed cell, 3 runs (11 atoms, 16 k-points, spin-polarised, cell with vacuum): from 29 s to 47 s (both of those: 4 steps) on 16 vCPUs (Intel Xeon), summing to 1.9 min.", "r²SCAN+U+rVV10 single point with band energies, 5 runs (11 atoms, spin-polarised, cell with vacuum): from 9 s to 39 s (both of those: 16 k-points, bands at 9 k-points) on 16 vCPUs, summing to 2.3 min.", "HSE06 single point with band energies (11 atoms, 9 k-points, bands at 1 k-point, spin-polarised, cell with vacuum): 54 s on 16 vCPUs (Intel Xeon).", "PBEsol+U single point, 2 runs (11 atoms, spin-polarised): 7 s (12 k-points) and 8 s (4 k-points, cell with vacuum) on 4 vCPUs (Intel Xeon).", "PBEsol+U single point, 2 runs (11 atoms, spin-polarised): 9 s (12 k-points) and 13 s (4 k-points, cell with vacuum) on 16 vCPUs (Intel Xeon).", "PBEsol+U search for the lowest filling of the orbitals, 2 runs (11 atoms, spin-polarised, light settings): 2.4 min (12 k-points) and 2.6 min (4 k-points, cell with vacuum) on 4 vCPUs (Intel Xeon).", "HSE06 single point with band energies (11 atoms, 9 k-points, bands at 1 k-point, spin-polarised, cell with vacuum): 7.2 min on 32 vCPUs (Intel Xeon).", "HSE06 single point (11 atoms, 36 k-points, spin-polarised): 56 s on 16 vCPUs (Intel Xeon).", "HSE06 single point (11 atoms, 36 k-points, spin-polarised): 2.7 min on 16 vCPUs (Intel Xeon).", "r²SCAN+U+rVV10+SOC single point with band energies (11 atoms, 9 k-points, bands at 13 k-points, cell with vacuum): 42 s on 16 vCPUs (Intel Xeon).", "Together these used 7.3 vCPU-hours."]}}